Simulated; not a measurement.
{"formula": "Ca3HfZr2N6", "space_group": "C2/m", "property": "point defect", "of": {"defect": "La on Ca's site", "site": ["Ca", "2a", 0, 0, 0]}, "method": {"name": "HSE06 supercell at one k-point, with the atoms held where r²SCAN left them after a search in PBEsol, and corrected for its size", "program": "VASP 6.6.1, with our DFT code for the band gap and the permittivities, and pydefect 0.10.1 for the correction"}, "notes": ["Charges from +1 to −1 were calculated, in a supercell of 72 atoms whose images lie 9.9 Å apart. There, at one mean-value k-point, away from Γ, VASP relaxed eleven defect structures with PBEsol, and then, with r²SCAN, the best at each charge that the defect held. A relaxation stops, often at its first step in the second functional, once it is predicted to gain under 4 meV more in the first or 8 meV in the second, and that gain is counted. One that runs out of steps may have up to 50 meV left. The size correction (after Kumagai and Oba) uses a static permittivity of 29 to 93 by axis. Of two sites it is on the one that is lowest at a charge of +1, by 0.01 eV in PBEsol. Its other charges were started only there, and on another site its levels may differ.", "Only the nearest neighbours are listed, so longer bonds may be left out.", "A shallow level's depth isn't the hybrid's own, since the model takes its mass and permittivity from the study in r²SCAN."], "caution": "Some of these results are doubtful; see the notes after them.", "structure": {"cell": {"a": 14.691, "b": 3.3, "c": 6.767, "beta": 105.31}, "sites": [["Ca", "2a", 0, 0, 0], ["Ca", "4i", 0.3335, 0, 0.6664], ["Hf", "2c", 0, 0, 0.5], ["Zr", "4i", 0.3337, 0, 0.1672], ["N", "4i", 0.1578, 0, 0.6016], ["N", "4i", 0.1744, 0, 0.0638], ["N", "4i", 0.4927, 0, 0.2718]], "relaxed_in": "r²SCAN", "starting_structure": "a calculated one from the Alexandria database"}, "values": {"host_band_gap_eV": 1.41, "stable_charges": [1, 0], "transition_levels": [{"charges": "+1/0", "above_valence_band_eV": 1.41, "below_conduction_band_eV": 0.0, "kind": "shallow donor"}]}, "ground_state": {"method": "r²SCAN", "program": "our DFT code", "energy_above_hull_meV_per_atom": 1, "magnetic_order": "none"}, "notes_on_the_results": {"notes": ["VASP then ran HSE06 on two of the defect's structures and on the perfect cell, with the atoms held. Those are the states that were stable in r²SCAN or might become so, with any other spin that lay lowest in PBEsol but that neither of the two could hold, and the hybrid hasn't tested any other charge. The valence-band top is the perfect cell's highest level, moved by r²SCAN's step from its k-point to the true top, and the gap of 1.4 eV is HSE06's by our DFT code. These values leave out spin–orbit coupling, which narrows the ground state's gap by 0.02 eV.", "As the Fermi level rises through the gap, the defect's charge goes from +1 to 0. (+1/0) is shallow: no deeper state of its electron was found, and a hydrogen-like model with a calculated band mass of 0.31 free-electron masses binds it by under 0.01 eV. No negative state was found to be stable in the gap.", "Counting from the valence-band top, the study from r²SCAN's energies, in the same gap, has (+1/0) shallow, under 0.01 eV from the conduction-band bottom by a hydrogen-like model.", "At a charge of +1, it has 6 N at 2.50 Å, where Ca had 6 N at 2.49 Å.", "In HSE06 some of the charge is in a band at a charge of 0, so that state is left out.", "Where La has a partly filled d or f shell, its levels are less sure, since its structures and spins come from semilocal functionals, and a hybrid too can misplace such a shell. At a charge of −1 the extra electrons spread widely from each of the search's usual starting structures that settled in PBEsol, whose conduction band lies too low. So four distorted starting structures were relaxed again at a k-point where that band lies 0.48 eV higher. None gave a settled structure with those electrons localised in the gap. A DX centre isn't ruled out.", "These further numbers aren't settled. A state at a charge of 0 isn't counted, since some of the charge is in a band. If it is counted, then by HSE06's own states, at +1 and 0, (+1/0) lies 0.11 eV inside the conduction band. The energy of so spread an electron depends on the cell. At its one k-point, the perfect crystal's lowest empty level lies 0.38 eV above the conduction-band bottom, and the electron gains up to 0.14 eV by exchange with itself.", "The remaining notes are on the crystal's structure and ground state.", "At its size, the gap in r²SCAN is typically 20 to 40% too narrow, by our tests, and can be under half the real one."], "on_the_method": {"known_error": "Twenty donors' levels were 0.13 eV from measured ones on average, but the eight deeper than 0.1 eV were 0.3 off and the worst 1.2."}}, "run_times": {"this_property": ["Our DFT code, r²SCAN single point (12 atoms, 64 k-points): 11 s on 4 vCPUs (AMD EPYC).", "Our DFT code, HSE06 single point with band energies (12 atoms, 96 k-points, bands at 2 k-points): 52 min on 16 vCPUs (AMD EPYC).", "Our DFT code, r²SCAN single point with band energies (12 atoms, 135 k-points, bands at 4 k-points): 20 s on 4 vCPUs (Intel Xeon).", "Our DFT code, r²SCAN DFPT Γ-point phonons, permittivity and Born charges with their ground state (12 atoms, 160 k-points, further k-points of its own for the field's response): 89 s on 16 vCPUs (AMD EPYC).", "pydefect, finite-size charge corrections, 11 runs: 2 to 4 s each on 4 vCPUs, summing to 26 s.", "Its runs, timed or not, include those on the perfect crystal, and the semilocal search for the defect's structures."]}}